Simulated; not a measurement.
{"formula": "C10H8CdN6S2", "space_group": "Cmce", "property": "point defect", "of": {"defect": "C vacancy", "site": ["C", "16g", 0.1719, 0.1665, 0.1468]}, "method": {"name": "r²SCAN+rVV10 supercell at one k-point, searched from several starting structures in PBEsol, corrected for its size, and set against HSE06's band edges", "program": "VASP 6.6.1, with our DFT code for the band edges and the permittivity, and pydefect 0.10.1 for the correction"}, "notes": ["The remaining notes are on the crystal's structure and ground state.", "The gap in r²SCAN+rVV10 is typically 20 to 30% too narrow, by our tests."], "caution": "Some of these results are doubtful; see the notes after them.", "values": {"host_band_gap_eV": 3.15, "stable_charges": [0], "further_charges_may_be_stable": true, "transition_levels": [], "formation_energy_with_fermi_level_at_valence_band_top_eV": {"0": -0.33}, "formation_energy_with_fermi_level_in_mid_gap_eV": -0.33, "growth_for_these_energies": {"chemical_potentials_from_elements_at_0_K_eV": {"C": 0.0}, "in_equilibrium_with": ["the phases into which the crystal would decompose, in its place", "elemental C", "solid C₃H₆N₆"]}}, "structure": {"cell": {"a": 9.979, "b": 14.988, "c": 8.576}, "sites": [["Cd", "4a", 0, 0, 0], ["C", "8e", 0.25, 0.0363, 0.25], ["C", "8e", 0.25, 0.2147, 0.25], ["C", "8f", 0, 0.1217, 0.6983], ["C", "16g", 0.1719, 0.1665, 0.1468], ["N", "8f", 0, 0.1167, 0.8363], ["N", "16g", 0.1687, 0.0772, 0.1501], ["H", "8e", 0.25, 0.2868, 0.25], ["H", "8e", 0.25, 0.4639, 0.25], ["H", "16g", 0.1102, 0.1991, 0.0596], ["S", "8f", 0, 0.1307, 0.5114]], "relaxed_in": "r²SCAN+rVV10", "starting_structure": "a measured one from the Crystallography Open Database"}, "ground_state": {"method": "r²SCAN+rVV10", "program": "our DFT code", "energy_above_hull_meV_per_atom": 245, "magnetic_order": "none"}, "notes_on_the_results": {"notes": ["Its formation energy is below zero at every Fermi level, so either the crystal takes up this defect in bulk, or a competing phase that would limit it isn't listed.", "Charges from +2 to −2 were calculated, in a supercell of 108 atoms whose images lie 10.0 Å apart. There, at one mean-value k-point, away from Γ, VASP relaxed ten defect structures with PBEsol, and then, with r²SCAN+rVV10, the best at each charge that the defect held. A relaxation stops, often at its first step in the second functional, once it is predicted to gain under 4 meV more in the first or 8 meV in the second, and that gain is counted. One that runs out of steps may have up to 50 meV left. The size correction (after Kumagai and Oba) uses a static permittivity of 3.8 to 5.2 by axis. Of three sites it is on the one that is lowest at a charge of 0, by 2.78 and 3.48 eV in PBEsol. Its other charges were started only there, and on another site its levels may differ. Of the four sites that C has, only three were calculated.", "Aligned by the mean electrostatic potential, HSE06's valence-band top lies 0.41 eV below r²SCAN+rVV10's, and its conduction-band bottom 0.47 eV above r²SCAN+rVV10's, whose gap is 2.28 eV with the supercell's settings. Unless it is said below, a deep level stays put while those edges move, so its depth changes by that edge's shift.", "The defect seems to be neutral at every Fermi level, with no level in the gap.", "At a charge of 0, one H atom nearby moves 1.1 Å, and then has 1 N at 1.02 Å, while 2 other H atoms move 0.6 to 0.8 Å towards the site, and 3 atoms have between them formed 1 H–N bond of 1.02 Å and 1 C–N bond of 1.37 Å.", "By these energies the crystal can't form from H₂ and N₂ at 1000 K and 1 bar (−0.71 eV for H and −1.03 eV for N), so, of the growths that its competing phases allow, the one that needs the least of those gases is taken, whether or not it is the best. These energies put the crystal 245 meV per atom above its competing phases of other formulas, so it is taken as level with them, which narrows the chemical potentials' range or fixes them.", "A separate search, for the crystal's doping limits, found this defect lower, with a formation energy at the valence-band top of 5.53 eV at a charge of −2, though perhaps on another site. So a stable charge or a level may be missing or wrong here.", "With the Fermi level at the valence-band top, the formation energy is 4.46 eV at a charge of −1 and 7.92 eV at −2. By these runs those charges are never stable, and in a larger cell the defect may not keep them.", "No growth is in equilibrium with so unstable a crystal. Its own atoms' chemical potentials are on average 0.24 eV higher than those that are used, and one element's may be many times that, which would shift the formation energies, but not the levels.", "Only the nearest neighbours are listed, so longer bonds may be left out. HSE06 often makes so wide a gap too narrow, by a few tenths of an eV or, in the widest, by over 2 eV, so levels may lie further from one edge or both than is given, and one just inside the true gap may be missed. The edges' error also passes into the formation energies of charged states, and of those with a shallow or localised carrier.", "The remaining notes are on the crystal's structure and ground state.", "Its volume ends 6% smaller than in the measured structure from which it began. The calculation leaves out thermal and zero-point expansion."], "on_the_method": {"known_error": "This sort of defect wasn't checked systematically, but donors' levels deeper than 0.1 eV were 0.4 eV from measured ones on average, and anion vacancies' 0.6 eV; formation energies were 0.5 eV off for Schottky and Frenkel pairs, nearly all in halides, and a like calculation of neutral oxygen vacancies was 0.8 eV off."}}, "run_times": {"this_property": ["Our DFT code, r²SCAN single point (54 atoms, 16 k-points): 23 s on 4 vCPUs (AMD EPYC).", "Our DFT code, r²SCAN single point (54 atoms, 72 k-points): 13 s on 16 vCPUs (AMD EPYC).", "Our DFT code, r²SCAN single point with band energies, 3 runs (54 atoms, 16 k-points): from 12 s (bands at 14 k-points) to 21 s (bands at 59 k-points) on 16 vCPUs (AMD EPYC), summing to 50 s.", "Our DFT code, HSE06 single point with band energies (54 atoms, 3×3×3 k-mesh, bands at 4 k-points): 5.0 min on 32 vCPUs (Intel Xeon).", "Our DFT code, r²SCAN single point with band energies (54 atoms, 36 k-points, bands at 4 k-points): 11 s on 16 vCPUs (AMD EPYC).", "Our DFT code, r²SCAN DFPT Γ-point phonons, permittivity and Born charges with their ground state (54 atoms, 36 k-points, further k-points of its own for the field's response): 1.7 min on 16 vCPUs (AMD EPYC).", "pydefect, finite-size charge corrections, 10 runs: 2 to 3 s each on 4 vCPUs (AMD EPYC), summing to 22 s.", "Its runs, timed or not, include those on the perfect crystal, and any on an element, but not those behind its hull of competing phases."]}}